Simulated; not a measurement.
{"formula": "C7H4CdN4O3", "space_group": "P2_1/c", "property": "refractive index and optical absorption", "method": {"name": "r²SCAN+rVV10 by independent particles, moved to HSE06's gap, without excitons, local fields, phonons or spin–orbit coupling", "program": "dft", "known_error": "In our tests on 54 crystals with direct gaps over 1.2 eV, it missed the refractive index measured below the gap by 3% on average, while Abbe numbers were about a quarter too high, and absorption near the edge was often only half the measured."}, "notes": ["Local fields, which are strong in a molecule or a molecular ion, would lower the index most along its bonds, and can halve the birefringence, though they hardly changed a carbonate's.", "Coordinates of k are in the reciprocal axes of the conventional cell.", "The remaining notes are on the crystal's structure and ground state.", "The gap in r²SCAN+rVV10 is typically 20 to 30% too narrow, by our tests."], "caution": "The crystal's structure or ground state is in some doubt; see the notes after the results.", "structure": {"cell": {"a": 9.51, "b": 10.188, "c": 8.588, "beta": 108.72}, "sites": [["Cd", "4e", 0.219, 0.249, 0.3225], ["C", "4e", -0.0016, 0.0041, 0.7547], ["C", "4e", 0.0866, 0.6491, 0.9325], ["C", "4e", 0.1697, 0.5342, 0.977], ["C", "4e", 0.2243, 0.7435, 0.6535], ["C", "4e", 0.2799, 0.524, 0.1327], ["C", "4e", 0.4255, 0.1531, 0.1801], ["C", "4e", 0.4311, 0.6543, 0.3631], ["O", "4e", 0.303, 0.1467, 0.0655], ["O", "4e", 0.3499, 0.0746, 0.7], ["O", "4e", 0.4365, 0.1632, 0.329], ["N", "4e", 0.0219, 0.1277, 0.7128], ["N", "4e", 0.1146, 0.0571, 0.3553], ["N", "4e", 0.1135, 0.7368, 0.5174], ["N", "4e", 0.3031, 0.6458, 0.2154], ["H", "4e", 0.064, 0.5422, 0.3682], ["H", "4e", 0.2599, 0.6557, 0.7274], ["H", "4e", 0.4276, 0.7465, 0.4265], ["H", "4e", 0.4291, 0.5744, 0.4466]], "relaxed_in": "r²SCAN+rVV10", "starting_structure": "a measured one from the Crystallography Open Database"}, "values": {"refractive_index_at_long_wavelengths": 1.82, "electronic_permittivity": 3.3, "refractive_index_at_589_nm": 1.87, "refractive_index_at_589_nm_by_polarisation": {"at 29° from a": 1.63, "along b": 1.88, "at 48° from c": 2.06}, "birefringence_at_long_wavelengths": 0.387, "birefringence_at_589_nm": 0.437, "abbe_number": 23, "onset_of_direct_absorption_at_1_per_μm_eV": 4.54, "onset_above_band_gap_eV": 0.03, "onset_of_direct_absorption_at_10_per_μm_eV": 4.61, "direct_absorption_at_589_nm_per_μm": 0, "efficiency_of_an_ideal_solar_cell_0.5_μm_thick_by_direct_absorption_percent": 0.0}, "ground_state": {"method": "r²SCAN+rVV10", "program": "dft", "energy_above_hull_meV_per_atom": 161, "magnetic_order": "none"}, "notes_on_the_results": {"notes": ["Every transition is moved up by 0.79 eV, which makes the least direct gap 4.52 eV, as in HSE06. That is also its band gap, to within 0.02 eV.", "The transition across r²SCAN+rVV10's least direct gap, at the zone-boundary point k = (0.5, 0, 0), is forbidden or nearly so: its Kane energy 2|p|²/m is under 0.01 eV. The first transition at that point whose mean Kane energy is 1 eV or more lies 0.13 eV higher. But absorption is strong just above that gap, so the transition across the least direct gap doesn't describe the edge.", "Some polarisation reaches 1 per μm at 4.53 eV, and at 4.78 eV all of them do, a spread of 0.25 eV. The first polarisation lies at 51° from c and the last at 29° from a, 87° apart.", "Up to 12 eV, the mean ε₂, smoothed by 0.1 eV, has peaks of 4.9 at 5.1 eV, 2.8 at 6.0 eV, 2.1 at 7.4 eV and 1.6 at 9.9 eV.", "The onsets share the error of HSE06's gap. In our tests on crystals other than halides to which it gave 4 to 6 eV, HSE06 missed 14 measured band gaps by 0.4 eV on average, nearly always too narrow, and 28 edges of absorption by as much, either way.", "The remaining notes are on the crystal's structure and ground state.", "The crystal's relaxation moved far from the starting structure.", "Its volume ends 7% smaller than in the measured structure from which it began."]}, "run_times": {"this_property": ["HSE06 single point with band energies (76 atoms, 8 k-points, bands at 4 k-points): 31 s on 32 vCPUs (AMD EPYC).", "r²SCAN+rVV10 single point with independent-particle optics (76 atoms, 24 k-points, 368 bands, k·p interpolation between the k-points): 94 s on 16 vCPUs (AMD EPYC).", "r²SCAN+rVV10 single point with independent-particle optics (76 atoms, 24 k-points, 1 k-point for the optics, 116 empty bands): 51 s on 16 vCPUs (AMD EPYC).", "Together these used 55 vCPU-minutes."]}}